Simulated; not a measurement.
{"formula": "SrF2", "space_group": "P-62m", "property": "Bader charges", "method": {"name": "r²SCAN, with Bader's analysis of the density", "program": "our DFT code", "known_error": "In our tests on over 100 crystals, our DFT code's and VASP's mean charges of an element differed by 0.01 e in the median, and by about 0.3 e at most, in perchlorates, where our DFT code's match a calculation with all the electrons."}, "notes": ["A Bader charge is not an oxidation state: in a salt it's usually smaller, and in an alloy it also counts how the atoms share the space.", "Our own script averages the atoms' charges, and gives any maximum of the density on a bond between two like atoms of a non-metal or metalloid to those atoms.", "The remaining notes are on the crystal's structure and ground state.", "The gap of a halide in r²SCAN is typically 25 to 35% too narrow, by our tests."], "values": {"mean_charges_e": {"Sr": 1.71, "F": -0.86}, "mean_basin_volumes_Å3": {"Sr": 15.7, "F": 14.0}}, "structure": {"cell": {"a": 6.384, "c": 3.709}, "sites": [["Sr", "1a", 0, 0, 0], ["Sr", "2d", "1/3", "2/3", 0.5], ["F", "3f", 0.4131, 0, 0], ["F", "3g", 0.7432, 0, 0.5]], "relaxed_in": "r²SCAN", "starting_structure": "a calculated one from the Open Quantum Materials Database"}, "ground_state": {"method": "r²SCAN", "program": "our DFT code", "energy_above_hull_meV_per_atom": 33, "magnetic_order": "none"}, "notes_on_the_results": {"notes": ["The remaining notes are on the crystal's structure and ground state.", "The crystal lies 33 meV per atom above another structure of this formula, a measured one (COD 9009043) in space group Fm-3m."]}, "run_times": {"this_property": ["Our DFT code, r²SCAN single point with Bader charges (9 atoms, 360 k-points): 12 s on 4 vCPUs (AMD EPYC)."]}}